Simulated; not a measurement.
{"formula": "LiBaNdS3", "space_group": "Pnma", "property": "effective masses", "method": {"name": "r²SCAN+rVV10 without spin–orbit coupling or phonons, as the bare bands' conductivity masses, averaged over each edge's carriers at 300 K", "program": "Our DFT code and BoltzTraP2 26.3.1", "known_error": "We have no test with 4f electrons in the core, and in our tests against HSE06 with spin–orbit coupling, r²SCAN's mean masses were 8% off for the electrons of 12 semiconductors and 13% off for the holes of nine, which were mostly too light."}, "notes": ["A carrier's mass is the harmonic mean over directions.", "The distance to the next band is the least at one k-point, among the states within 0.1 eV of the edge.", "Real 4f levels, which are left out, can lie within the gap, and then take the place of a band edge.", "The remaining notes are on the crystal's structure and ground state.", "Nd is calculated as trivalent, with its 4f electrons held in the core, so their moment and levels are left out. Its PAW file is pslibrary's, regenerated with an added f projector that was set by agreement with VASP.", "The gap in r²SCAN+rVV10 is usually too narrow, but the 4f levels that are left out, above all Pr's and Tb's, can really lie inside a wide gap, and make the real one narrower still."], "values": {"electron_mass_mₑ": 0.5, "electron_masses_by_direction_mₑ": {"along b": 0.32, "along c": 0.61, "along a": 0.76}, "electron_density_of_states_mass_mₑ": 0.52, "effective_density_of_conduction_states_at_300_K_per_cm3": 9.5e+18, "conduction_bottom_at": "Γ", "distance_to_the_next_conduction_band_eV": 0.52, "hole_mass_mₑ": 1.4, "hole_masses_by_direction_mₑ": {"along a": 1.3, "along c": 1.4, "along b": 1.7}, "hole_density_of_states_mass_mₑ": 2.3, "effective_density_of_valence_states_at_300_K_per_cm3": 8.6e+19, "valence_top_at": "Γ", "distance_to_the_next_valence_band_eV": 0.0}, "structure": {"cell": {"a": 10.694, "b": 4.163, "c": 13.387}, "sites": [["Li", "4c", 0.2355, 0.25, 0.2221], ["Ba", "4c", 0.2781, 0.25, 0.4962], ["Nd", "4c", 0.0134, 0.25, 0.7363], ["S", "4c", 0.0487, 0.25, 0.1239], ["S", "4c", 0.2587, 0.25, 0.8188], ["S", "4c", 0.4084, 0.25, 0.1091]], "relaxed_in": "r²SCAN+rVV10", "starting_structure": "a calculated one from the Open Quantum Materials Database"}, "ground_state": {"method": "r²SCAN+rVV10", "program": "our DFT code", "energy_above_hull_meV_per_atom": 0, "magnetic_order_without_4f_moments": "none"}, "notes_on_the_results": {"notes": ["Two bands meet at the valence top, to within 5 meV."]}, "run_times": {"this_property": ["Our DFT code, r²SCAN+rVV10 single point with band energies, 6 runs (24 atoms, 20 k-points): from 27 s (bands at 27 k-points) to 84 s (bands at 320 k-points) on 16 vCPUs (Intel Xeon), summing to 5.3 min.", "BoltzTraP2, band interpolation and Boltzmann transport (24 atoms, 12 bands, 474 irreducible k-points): 8 s on 4 vCPUs (Intel Xeon).", "Together these used 85 vCPU-minutes."]}}